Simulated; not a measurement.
{"formula": "La2PtIn3", "space_group": "P6_3/mmc", "property": "optical response and colour of a metal", "method": {"name": "r²SCAN", "program": "dft", "known_error": "In our tests on 21 metals, its reflectance near 633 nm missed the measured one by 4 percentage points in the median, but by 19 to 28 in copper, TiN and AuAl₂, and in an earlier test by 38 in VN."}, "notes": ["The spectrum is that of independent particles, without local fields or spin–orbit coupling. The free electrons' damping isn't calculated, but taken as 0.1 eV. The transitions between bands are smeared by 0.1 eV, and their lifetimes, which would smooth peaks and dips, are left out.", "A reflectance is a flat surface's at normal incidence, and the colour is that of its mirror reflection in daylight. They and ε are means over polarisations. The film is free-standing and has that mean ε, and the sunlight is AM1.5G. The sphere is far smaller than the wavelength, and a value for a range is a mean over photon energy.", "r²SCAN misplaces the f levels of La, so the transitions from or to them are unreliable.", "The lowest plasmon is taken as the first energy at which ε₁ rises through zero with an ε₂ under 2, or under 5 if that zero is sharp. The strongest peak of energy loss can lie far higher. Over 8 eV ε₁ often grazes zero, so the plasmon can be many eV wide, and another zero could have counted. Its energy hasn't been tested against measurement."], "structure": {"cell": {"a": 6.156, "c": 9.024}, "sites": [["La", "4f", "1/3", "2/3", 0.0712], ["Pt", "2a", 0, 0, 0], ["In", "6h", 0.8358, 0.6716, 0.25]], "relaxed_in": "r²SCAN", "starting_structure": "a guess, made by putting other elements into a known structure and scaling its cell"}, "values": {"unscreened_plasma_energy_of_free_electrons_eV": 3.38, "least_unscreened_plasma_energy_over_polarisations_eV": 3.06, "polarisation_of_plasmon_and_onset": "along c", "lowest_plasmon_eV": 11.66, "interband_onset_eV": null, "reflectance_percent": {"450 nm": 54, "550 nm": 58, "633 nm": 57, "650 nm": 57}, "permittivity_at_633_nm": {"ε1": -0.11, "ε2": 25}, "interband_ε2": {"0.5 eV": 61, "0.75 eV": 52, "1 eV": 35, "1.25 eV": 27, "1.5 eV": 25, "2 eV": 25, "3 eV": 11, "5 eV": 8.6}, "plasmonic_quality_−ε1/ε2_at_633_nm": 0.0, "colour_CIELAB": {"L*": 81, "a*": -1, "b*": 4, "C*": 4}, "sunlight_absorbed_by_an_opaque_piece_percent": 41, "daylight_through_a_10_nm_film_percent": 21, "width_of_hyperbolic_range_eV": 0.0, "absorption_of_a_small_sphere_in_water_um2_per_um3": {"400 to 700 nm": 16, "700 to 1350 nm": 5.3}, "mean_interband_ε2_from_800_to_2500_nm": 38}, "ground_state": {"method": "r²SCAN", "program": "dft", "energy_above_hull_meV_per_atom": 131, "magnetic_order": "none"}, "notes_on_the_results": {"notes": ["The free electrons' plasma energy is 3.38 eV (3.1 across c and 3.9 along c). The plasmon is given for light polarised along c, where the crystal conducts best. That polarisation's ε₁ first rises through zero at 0.61 eV, but with an ε₂ of 56 that is too damped to count as a plasmon. The lowest zero that is sharp, or has little loss, is the plasmon at 11.66 eV.", "Up to 8 eV, the mean ε₂ of the transitions between bands has a local peak of 14 at 3.9 eV. For light polarised along c, the ε₂ of the transitions between bands is already over 1 at 0.3 eV, the lowest energy that is looked at, so no onset is given. A clear window, in which it stays under 1 just above the plasmon, is looked for only where the plasmon lies under 5 eV.", "At 633 nm, by axis, ε is −1.0 + 24i across c and 1.7 + 27i along c.", "Between 0.5 and 5 eV, a small sphere of it in water absorbs with its most prominent peak at 3.45 eV, where its cross-section for each volume is 33 μm² per μm³ and ε is −1.1 + 9.5i for the polarisation that absorbs most. By 5 eV that cross-section has risen further, to 59. The sphere's plasmon needs ε₁ near −3.5 and a small ε₂.", "From 1.33 eV to 1.45 eV, ε₁ is negative for one polarisation and positive for another, and that is the widest of several such stretches. But to count as hyperbolic it has to be larger in size than ε₂ in both, and no such range is 0.05 eV wide. Within that stretch it comes nearest at 1.39 eV, where ε is 2.0 + 24i across c and −1.9 + 23i along c."]}, "run_times": {"this_property": ["r²SCAN single point with independent-particle optics (12 atoms, 245 k-points, 221 bands, k·p interpolation between the k-points): 2.9 min on 4 vCPUs (Intel Xeon)."]}}